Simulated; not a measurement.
{"defect": "interstitial O", "place": "2.9 Å into the amorphous SiO₂ from interface 1, Si(111) under SiO₂", "stack": "SiO₂ on Si(111)", "series": ["interstitial O in a stack of SiO₂ on Si(111), by its depth at interface 1, Si(111) under SiO₂"], "model": "The clean cell has 273 atoms and is 11.5 × 13.3 Å in the plane. It repeats 18 Å of Si and 12 Å of amorphous SiO₂, with no vacuum. In the plane the Si has r²SCAN's lattice constant (a = 5.444 Å). The film is one small, fully bonded network of about 2.3 g/cm³, which stands in for the glass. The channel's atoms with one, two and three bonds to O number 10, 1 and 0 at interface 1, and 10, 0 and 0 at interface 2. The cell is one of 48 networks that were annealed by switching bonds under a model of springs, with six H atoms on chosen sorts of site. The learned potential PET-MAD relaxed the lowest, and r²SCAN chose among eight for a low energy, a clean gap, a small field in the channel and a usual density. The cell was aged until 47 anneals and pushes with PET-MAD proposed nothing that r²SCAN put 0.01 eV lower. r²SCAN then relaxed its atoms and its period. A real interface has many local structures, and this is only one.", "method": "Plane-wave PAW DFT in our DFT code, with waves that fade out about a cutoff of 510 eV and end at 561, the one k-point (¼, ¼, ¼) and 0.01 eV of Gaussian smearing. The meta-GGA r²SCAN and the screened hybrid HSE06 each relaxed all the atoms, at a fixed lattice. The learned potential PET-MAD, which knows no charge, relaxed 118 starts near this site and proposed 32 forms. Rough neutral single points, and then the relaxed states' orbitals, suggested which charges could be stable with the Fermi level between about -1.6 and 2.7 eV on HSE06's scale below. No charge past ±4 was tried, nor past ±2 in a cell that differs from the clean one only by an O atom or an added H. r²SCAN relaxed the likeliest forms, and some that were built by rule, with the charge 0, −1 or −2. In each charge that it held, it also relaxed any new form among the lowest two that another learned potential found from those forms and 32 or more distortions. That search had two rounds, whose starts and forms are counted together, repeats included. The second had more and other distortions, and handed up to twice as many forms to r²SCAN. HSE06 relaxed the lowest of them and further starts, with the charge 0, −1 or −2. Each charge's lowest state was then solved again, in every functional, with a free spin and a search for lower electronic states. A charge counts only if it stays at the defect. Its periodic images are removed by this study's own solution of Komsa and Pasquarello's model, with a Gaussian charge and a fitted dipole between layers of calculated permittivity, lined up at the far atoms. As a check, HSE06 relaxed each state again in a cell of twice the area, without that search. A layer's band edges are calculated apart, in the same functional on a k-mesh, and lined up by the potential at its inner atoms. They are the bulk material's, and lack a thin layer's confinement, though a monolayer's are those of the lone sheet. A crystal's have r²SCAN's shift from spin–orbit coupling, which nothing else has, and a glass's lie in the tails of its bands. No energy has vibrations or temperature.", "known_errors": "Against 10 measured levels of dangling bonds at Si and SiC under SiO₂, HSE06 was 0.58 eV off on average (28% of the gap). That failed our check, as it did no better between like cases than predicting no change. On Si its +1/0 levels were on average 0.31 eV too low (28%), and its 0/−1 levels 0.13 eV too high (12%). On SiC those of a C adatom over a second-layer C, which may not be the measured centre, were 2.01 eV too high (62%). Against 46 measured levels of main-group defects in bulk crystals, placed in the middle of such stacks' channels, HSE06 gave a value for 43, and was 0.13 eV off on average (7% of the gap). That missed our marks, but beat predicting no change between like cases. Against 24 measured levels of transition metals placed likewise, HSE06 was 0.18 eV off on average (13% of the gap). That passed our check. Against 9 measured levels in insulators, which are less surely assigned, HSE06 gave a value for 7, and was 0.54 eV off on average (8% of the insulator's calculated gap), mostly too low. That missed our marks, but beat predicting no change between like cases. Against 36 measured valence offsets at insulators, HSE06 was 0.73 eV off on average (36% of their size), mostly too low. That missed our marks, but beat predicting no change between like cases. HSE06's isotropic hyperfine couplings were a median of 22% from 9 measured ones. That missed our marks, but beat predicting no change between like cases. This stack's HSE06 barrier for holes from Si into amorphous SiO₂, as a mean over its interfaces, is 0.90 eV (20%) under the median of 4 laboratories' measurements. This stack's HSE06 barrier for electrons from the valence edge of Si into amorphous SiO₂, as a mean over its interfaces, is 0.34 eV (8%) under the median of 2 laboratories' measurements. A 4×4 k-mesh moved r²SCAN's formation energies of seven defects by up to 0.03 eV (about 1%) in a stack on Si that is 12 Å wide, and a Si vacancy's by 0.18 eV (about 5%) in one of 11 Å. The search for forms had one round unless the method says two, and it can miss a lower one, above all in a glass. After one round, a harder search put some charge over 0.1 eV lower in r²SCAN in 18 of 70 random defects, by 0.55 eV on average (19% of those formation energies) and up to 1.3. After two, a third round did so in 8 of 50 others, by 0.47 eV on average (23% of those formation energies) and up to 1.0. A state with fewer than two unpaired electrons had our DFT code's light search for lower electronic states, and its standard one lowered none of 180 such states. In 139 defects, VASP's r²SCAN levels on the same structures differed by 0.02 eV on average (0.8% of the first layer's HSE06 gap).", "notes": ["In HSE06 these atoms have left their sites in the clean stack, by up to 1.5 Å: in charge −2, Si186. The energies and levels of such a charge include that rearrangement.", "The defect may have further levels in its own layer's wider gap, since a charge whose orbital lies in the bands of Si can't be kept on it here.", "At a level outside the gap of Si, one of the two charges would in time give its carrier to those bands. It stays at the defect here, since this thin cell's gap is wider or its own atoms hold it."], "conventions": "Edges, levels and orbitals count from each functional's own valence edge of Si, where that layer comes nearest to the defect. A formation energy has the Fermi level there, and exchanges atoms with O₂ molecules. Atoms keep their numbers in the clean stack. The near atoms' places count from the defect's centre, with z across the layers. Each is at its periodic image nearest that, so a bond may cross the cell's edge. An IAO charge is an atom's charge in our DFT code's intrinsic atomic orbitals. A distortion includes any shift of whole layers against each other, which so small a cell can exaggerate.", "band_edges_eV": {"HSE06": {"Si": {"valence": 0.0, "conduction": 1.13}, "amorphous SiO₂": {"valence": -3.54, "conduction": 3.94}}, "HISS": {"Si": {"valence": 0.0, "conduction": 1.41}, "amorphous SiO₂": {"valence": -4.03, "conduction": 4.51}}, "TASK": {"Si": {"valence": 0.0, "conduction": 1.0}, "amorphous SiO₂": {"valence": -3.3, "conduction": 5.2}}, "r²SCAN": {"Si": {"valence": 0.0, "conduction": 0.76}, "amorphous SiO₂": {"valence": -2.96, "conduction": 3.4}}, "G₀W₀ from HSE06, in the bulk crystal, on HSE06's scale, with no like correction to the defect's levels": {"known_error": "G₀W₀'s edges aren't shown to be better than the hybrids'. It has no vertex terms or vibrations, its gap of Si is 1.41 eV, or 26% over the 1.12 measured at room temperature, and a start from r²SCAN made seven crystals' gaps 6 to 15% narrower.", "Si": {"valence": -0.55, "conduction": 0.86}}}, "lowest held charges as the Fermi level rises through the gap of Si": {"HSE06": ["0", "−2"], "HISS": ["0", "−2"], "TASK": ["−2"], "r²SCAN": ["−2"]}, "charge_transition_levels": [{"charges": "0/−1", "eV": {"HSE06": 0.6, "HISS": 0.72, "TASK": 0.09, "r²SCAN": 0.08}, "against Si": {"in the gap": ["HSE06", "HISS", "TASK", "r²SCAN"]}, "in_HSE06": {"both_charges_can_be_the_lowest": false, "mass_weighted_distortion_angstrom_root_u": 6.1, "note": "The two charges differ in their bonds, so the distortion and any relaxation energy include that rebonding, which may have a barrier.", "from the edges of Si, eV": {"over_valence": 0.6, "under_conduction": 0.52}, "from the edges of amorphous SiO₂, eV": {"over_valence": 4.14, "under_conduction": 3.34}, "eV in a cell of twice the area": 0.6}}, {"charges": "0/−2", "eV": {"HSE06": 0.12, "HISS": 0.35, "TASK": -0.64, "r²SCAN": -0.34}, "against Si": {"in the gap": ["HSE06", "HISS"], "under the valence edge": ["TASK", "r²SCAN"]}, "in_HSE06": {"both_charges_can_be_the_lowest": true, "mass_weighted_distortion_angstrom_root_u": 17.6, "note": "The two charges differ in their bonds, so the distortion and any relaxation energy include that rebonding, which may have a barrier.", "from the edges of Si, eV": {"over_valence": 0.12, "under_conduction": 1.0}, "from the edges of amorphous SiO₂, eV": {"over_valence": 3.66, "under_conduction": 3.81}, "eV in a cell of twice the area": 0.11}}, {"charges": "−1/−2", "eV": {"HSE06": -0.36, "HISS": -0.01, "TASK": -1.36, "r²SCAN": -0.76}, "against Si": {"under the valence edge": ["HSE06", "HISS", "TASK", "r²SCAN"]}, "in_HSE06": {"both_charges_can_be_the_lowest": false, "mass_weighted_distortion_angstrom_root_u": 17.3, "note": "The two charges differ in their bonds, so the distortion and any relaxation energy include that rebonding, which may have a barrier.", "from the edges of Si, eV": {"over_valence": -0.36, "under_conduction": 1.48}, "from the edges of amorphous SiO₂, eV": {"over_valence": 3.18, "under_conduction": 4.29}, "eV in a cell of twice the area": -0.37}}], "U = E(q+1) + E(q−1) − 2E(q), in eV, by q": {"−1": {"HSE06": -0.96, "HISS": -0.73, "TASK": -1.45, "r²SCAN": -0.83}}, "charge_states": [{"charge": "0", "formation_energy_eV": {"HSE06": 1.56, "HISS": 1.55, "r²SCAN": 1.51}, "in_HSE06": {"net_spin_moment_mu_B": 0, "atoms": [{"atom": "O274", "bonds_angstrom": {"O239": 1.447, "Si179": 1.655}, "bond_angles_degrees": [100.6], "iao_charge": -0.48}, {"atom": "Si179", "bonds_angstrom": {"O233": 1.607, "O215": 1.611, "O250": 1.619, "O274": 1.655}, "bond_angles_degrees": [105.2, 106.1, 107.4, 110.6, 113.1, 114.0], "iao_charge": 1.83, "iao_charge_in_the_clean_stack": 1.83}, {"atom": "O239", "bonds_angstrom": {"O274": 1.447, "Si186": 1.652}, "bond_angles_degrees": [108.5], "iao_charge": -0.48, "iao_charge_in_the_clean_stack": -0.91}], "new_bonds_angstrom": {"Si179–O274": 1.65, "O239–O274": 1.45}, "broken_bonds_angstrom": {"Si179–O239": 2.39}, "largest_move_of_a_host_atom_angstrom": {"within 5 Å": 0.62, "beyond": 0.52}, "included_correction_for_periodic_images_eV": 0.0, "near_atoms_angstrom": {"O274": [0.0, 0.0, 0.0], "O239": [0.51, 1.12, -0.76], "Si179": [0.09, 0.61, 1.53], "Si186": [1.89, 0.64, -1.54], "O233": [1.58, 1.2, 1.67], "O215": [0.0, -0.63, 2.56], "O250": [-1.06, 1.71, 1.87], "O273": [1.49, -0.7, -2.36], "O265": [-2.2, -1.61, 1.09], "O201": [-0.14, -3.19, 0.48], "O208": [3.15, 0.38, -0.58], "Si166": [-1.73, -3.1, 0.64], "O235": [-0.75, 2.95, -2.22], "Si167": [1.1, -1.53, 3.33], "O228": [2.28, 1.93, -2.45], "O267": [1.66, -2.66, 2.35], "H147": [-3.55, 1.31, -1.21]}}, "change of HSE06's formation energy in a cell of twice the area, eV": 0.0, "higher_forms_without_the_electronic_search": {"r²SCAN": [{"eV_higher": 0.28, "net_spin_moment_mu_B": 0, "new_bonds_angstrom": {"Si186–O274": 1.66, "O208–O274": 1.48}, "broken_bonds_angstrom": {"Si186–O208": 2.51}}, {"eV_higher": 0.57, "net_spin_moment_mu_B": 0, "new_bonds_angstrom": {"Si178–O274": 1.64, "O220–O274": 1.48}, "broken_bonds_angstrom": {"Si178–O220": 2.44}}, {"eV_higher": 0.73, "net_spin_moment_mu_B": 0, "new_bonds_angstrom": {"Si157–O274": 1.65, "O220–O274": 1.47}, "broken_bonds_angstrom": {"Si157–O220": 2.5}}]}}, {"charge": "−1", "formation_energy_eV": {"HSE06": 2.16, "HISS": 2.27, "r²SCAN": 1.59}, "in_HSE06": {"net_spin_moment_mu_B": 1, "atoms": [{"atom": "O274", "bonds_angstrom": {"Si179": 1.645}, "iao_charge": -0.57}], "new_bonds_angstrom": {"Si179–O274": 1.65}, "largest_move_of_a_host_atom_angstrom": {"within 5 Å": 0.59, "beyond": 0.4}, "hirshfeld_spins": {"O274": 0.79, "O239": 0.13}, "hyperfine_couplings_MHz": [{"atom": "O274", "isotope": "O-17", "isotropic": -43.6, "principal_values": [-311.0, 88.3, 92.0]}, {"atom": "O239", "isotope": "O-17", "isotropic": -29.4, "principal_values": [-79.6, -4.5, -4.2]}, {"atom": "Si179", "isotope": "Si-29", "isotropic": 45.8, "principal_values": [43.6, 46.7, 47.2]}, {"atom": "O215", "isotope": "O-17", "isotropic": -10.8, "principal_values": [-23.6, -4.4, -4.3]}], "localised_orbitals": [{"eV": -2.29, "spin": "up", "filling": 1.0, "share_on_the_near_atoms": 0.71, "largest_shares": {"O215": 0.29, "O274": 0.2, "O233": 0.14}}, {"eV": -1.7, "spin": "down", "filling": 1.0, "share_on_the_near_atoms": 0.5, "largest_shares": {"O274": 0.31, "O239": 0.07}}], "included_correction_for_periodic_images_eV": 0.14, "near_atoms_angstrom": {"O274": [-0.05, -0.68, 0.15], "Si179": [0.21, 0.59, 1.16], "O239": [0.62, 1.32, -0.41], "Si186": [1.77, 0.84, -1.39], "O250": [-0.96, 1.69, 1.65], "O215": [-0.02, -0.47, 2.53], "O233": [1.72, 1.01, 1.72], "O273": [1.33, -0.46, -2.3], "O265": [-2.26, -1.74, 1.05], "O208": [3.15, 0.47, -0.63], "O201": [-0.2, -3.4, 0.44], "Si167": [1.02, -1.42, 3.25], "Si166": [-1.78, -3.22, 0.64], "O235": [-0.76, 2.95, -2.22], "O267": [1.57, -2.57, 2.28], "O228": [2.21, 2.07, -2.4], "H147": [-3.51, 1.37, -1.24]}}, "change of HSE06's formation energy in a cell of twice the area, eV": 0.0}, {"charge": "−2", "formation_energy_eV": {"HSE06": 1.81, "HISS": 2.26, "r²SCAN": 0.83}, "in_HSE06": {"net_spin_moment_mu_B": 0, "atoms": [{"atom": "O274", "bonds_angstrom": {"Si186": 1.585, "Si159": 1.785}, "bond_angles_degrees": [145.2], "iao_charge": -0.95}, {"atom": "Si186", "bonds_angstrom": {"O274": 1.585, "O273": 1.626, "O208": 1.639, "O239": 1.65}, "bond_angles_degrees": [103.3, 108.6, 109.5, 109.6, 112.7, 112.9], "iao_charge": 1.8, "iao_charge_in_the_clean_stack": 1.81}, {"atom": "O228", "bonds_angstrom": {"Si139": 1.551}, "iao_charge": -0.96, "iao_charge_in_the_clean_stack": -0.9}], "new_bonds_angstrom": {"Si159–O274": 1.79, "Si186–O274": 1.58}, "broken_bonds_angstrom": {"Si186–O228": 4.0}, "largest_move_of_a_host_atom_angstrom": {"within 5 Å": 1.53, "beyond": 1.03}, "localised_orbitals": [{"eV": -1.88, "spin": "both", "filling": 1.0, "share_on_the_near_atoms": 0.4, "largest_shares": {"O274": 0.2, "O201": 0.09, "O214": 0.08, "O225": 0.04}}], "included_correction_for_periodic_images_eV": 0.44, "near_atoms_angstrom": {"O239": [0.32, 0.08, -0.11], "Si179": [0.23, 0.63, 1.4], "Si186": [1.58, -0.78, -0.73], "O215": [0.12, -0.59, 2.47], "O250": [-0.96, 1.69, 1.73], "O233": [1.69, 1.29, 1.64], "O273": [1.06, -1.19, -2.21], "O274": [1.97, -2.04, 0.15], "O265": [-2.19, -1.6, 1.07], "O208": [2.89, 0.2, -0.89], "O201": [-0.15, -3.17, 0.44], "O235": [-0.62, 2.76, -2.16], "Si166": [-1.71, -3.11, 0.65], "Si167": [1.15, -1.5, 3.32], "Si159": [1.34, -3.42, 1.09], "O267": [1.79, -2.67, 2.5], "H147": [-3.78, 1.2, -1.17], "O228": [2.55, 2.78, -2.29], "Si139": [2.76, 2.44, -3.79]}}, "change of HSE06's formation energy in a cell of twice the area, eV": -0.01, "higher_forms_without_the_electronic_search": {"HSE06": [{"eV_higher": 0.05, "net_spin_moment_mu_B": 0, "new_bonds_angstrom": {"Si156–O239": 1.65, "Si179–O274": 1.57, "Si186–O274": 1.76}, "broken_bonds_angstrom": {"Si179–O239": 3.03}}], "r²SCAN": [{"eV_higher": 0.17, "net_spin_moment_mu_B": 0, "new_bonds_angstrom": {"Si156–O239": 1.65, "Si179–O274": 1.58, "Si186–O274": 1.76}, "broken_bonds_angstrom": {"Si179–O239": 3.02}}, {"eV_higher": 0.64, "net_spin_moment_mu_B": 0, "new_bonds_angstrom": {"Si175–O274": 1.87, "Si186–O274": 1.6}, "broken_bonds_angstrom": {"Si186–O228": 4.05}}, {"eV_higher": 1.25, "net_spin_moment_mu_B": 0, "new_bonds_angstrom": {"Si159–O274": 1.7, "Si175–O274": 1.69}}, {"eV_higher": 1.34, "net_spin_moment_mu_B": 0, "new_bonds_angstrom": {"Si157–O274": 1.69, "Si178–O274": 1.71}}, {"eV_higher": 1.4, "net_spin_moment_mu_B": 0, "new_bonds_angstrom": {"Si161–O274": 1.76, "Si178–O274": 1.65}}]}}], "to_add_to_HSE06's_formation_energies_eV": {"with O from amorphous SiO₂ that is in equilibrium with the element Si": 4.29}, "agreement_of_the_functionals": {"formation_energies_of_one_sign": "3 of 3"}, "run_times": ["r²SCAN relaxation in our DFT code, 24 runs (273 to 274 atoms): 68 to 1,003 s each on 16 vCPUs (AMD EPYC, Intel Xeon, Intel Xeon 6975P-C, Intel Xeon Platinum 8488C).", "search of the defect's forms with the learned potential PET-MAD, 2 runs (274 atoms): 640 to 943 s each on 16 vCPUs (AMD EPYC, Intel Xeon).", "r²SCAN single point with a search for lower states in our DFT code, 4 runs (273 to 274 atoms): 149 to 527 s each on 16 vCPUs (AMD EPYC, AMD EPYC 9755).", "r²SCAN rough single points on the proposed forms in our DFT code, 8 runs (274 atoms): 76 to 198 s each on 16 vCPUs (AMD EPYC, AMD EPYC 9755, Intel Xeon, Intel Xeon 6975P-C).", "relaxations with a learned potential, and not DFT, 5 runs (274 atoms): 10 to 17 s each on one shared H100.", "HSE06 relaxation in our DFT code, 5 runs (273 to 274 atoms): 340 to 894 s each on 16 vCPUs (AMD EPYC, Intel Xeon).", "HSE06 single point with a search for lower states in our DFT code (273 atoms): 35 s on one H200.", "HSE06 single point with a search for lower states in our DFT code, 3 runs (274 atoms): 36 to 41 s each on one H100.", "HISS single point with a search for lower states in our DFT code, 3 runs (274 atoms): 52 to 57 s each on one H100.", "HISS single point with a search for lower states in our DFT code (273 atoms): 85 s on one H200.", "TASK single point with a search for lower states in our DFT code, 3 runs (274 atoms): 12 to 15 s each on one H100.", "TASK single point with a search for lower states in our DFT code (273 atoms): 125 s on 16 vCPUs (AMD EPYC).", "r²SCAN relaxation in our DFT code (273 atoms): 22 s on one H100.", "HSE06 relaxation in our DFT code (546 atoms): 43 s on one H200.", "HSE06 relaxation in our DFT code, 3 runs (547 atoms): 44 to 100 s each on one H100."]}